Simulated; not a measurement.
{"formula": "InGa2AlSe6", "space_group": "C2/c", "property": "relaxed structure and formation energy", "method": {"name": "r²SCAN+rVV10", "program": "dft"}, "notes": ["A learned potential took the relaxation's first steps, and DFT finished it. No distortion of lower symmetry was looked for, except any that an order of spins or orbitals brings, so the crystal may be unstable against one.", "The hull is built from a list of measured and predicted phases of these elements, in the same method. Most of those were relaxed by a learned potential and then loosely by DFT, which in a few left the potential's cell as it was.", "A label such as Se1 counts that element's sites, in the structure's order.", "The formation energy is relative to fcc In, α-Ga, fcc Al and trigonal Se.", "Our list of phases has no other structure of this formula, so none was compared."], "caution": "Some of these results are doubtful; see the notes after them.", "values": {"formation_energy_eV_per_atom": -0.703, "energy_above_hull_meV_per_atom": 68, "cohesive_energy_eV_per_atom": 3.57, "band_gap_eV": 0.74, "gap_is_direct": true, "least_direct_gap_eV": 0.74, "density_g_per_cm3": 5.31, "volume_Å3_per_atom": 23.61, "magnetic_order": "none", "dimensions_of_bonding": 3, "is_polar": false, "nearest_neighbours_Å": {"Ga–Se": 2.37, "Al–Se": 2.53, "In–Se": 2.68}, "neighbours": {"In": "6 Se (2 at 2.68, 2 at 2.72 and 2 at 2.79 Å) [InSe₆ octahedron, angles 80 to 97°]", "Ga": "4 Se at 2.37 to 2.47 Å [GaSe₄ tetrahedron, angles 105 to 114°]", "Al": "6 Se (2 at 2.53, 2 at 2.55 and 2 at 2.73 Å) [AlSe₆ octahedron, angles 79 to 107°]", "Se1": "1 Ga at 2.47 Å, 2 Al at 2.55 and 2.73 Å and 1 In at 2.79 Å", "Se2": "1 Ga at 2.40 Å, 1 Al at 2.53 Å and 1 In at 2.68 Å", "Se3": "2 Ga at 2.37 and 2.38 Å (113° apart) and 1 In at 2.72 Å"}, "shortest_distances_of_other_pairs_Å": {"In–Al": 3.83, "Ga–Ga": 3.97}, "lowest_mixture_of_other_formulas": [{"formula": "Ga2Se3", "space_group": "Cc", "share_of_atoms": 0.5, "formation_energy_eV_per_atom": -0.694, "structure_is_from": "the Materials Project"}, {"formula": "InAlSe3", "space_group": "P6_1", "share_of_atoms": 0.5, "formation_energy_eV_per_atom": -0.847, "structure_is_from": "the Materials Project"}], "energy_above_that_mixture_meV_per_atom": 68}, "structure": {"cell": {"a": 12.575, "b": 11.524, "c": 6.67, "beta": 102.33}, "sites": [["In", "4e", 0, 0.2362, 0.25], ["Ga", "8f", 0.19, 0.0931, 0.7989], ["Al", "4e", 0, 0.6001, 0.25], ["Se", "8f", 0.1093, 0.4219, 0.1161], ["Se", "8f", 0.132, 0.2696, 0.6188], ["Se", "8f", 0.1292, 0.0788, 0.1113]], "relaxed_in": "r²SCAN+rVV10", "before_relaxation": {"source": "a calculated one from the Alexandria database", "space_group": "C2/c", "cell": {"a": 13.167, "b": 14.351, "c": 6.483, "beta": 111.16}, "sites": [["In", "4e", 0, 0.1472, 0.25], ["Ga", "8f", 0.2196, 0.0885, 0.8688], ["Al", "4e", 0, 0.6893, 0.25], ["Se", "8f", 0.0953, 0.3875, 0.0899], ["Se", "8f", 0.1261, 0.2211, 0.6272], ["Se", "8f", 0.1784, 0.0704, 0.2097]]}}, "notes_on_the_results": {"notes": ["The crystal's relaxation moved far from the starting structure.", "Through its 6 Se, In shares edges with 3 Al, and corners with 8 Ga. Through its 4 Se, Ga shares corners with 4 In, 2 Ga (Ga–Se–Ga 113°) and 3 Al. Through its 6 Se, Al shares edges with 3 In and 2 Al, and corners with 6 Ga.", "No moments survive from a start with parallel spins.", "The band gap is direct, at Γ.", "At its size, the gap in r²SCAN+rVV10 is typically 20 to 40% too narrow, by our tests, and can be under half the real one."], "on_the_method": {"known_error": "On compounds with a large volume per atom in our tests, it missed measured formation enthalpies by 0.06 eV per atom and volumes by 1.7% on average. Its competing phases and elements may have used any of our builds. Put on one zero, their energies agreed within 0.13 meV per atom in nine of ten, but about one magnetic run in fifty ended in another state."}}, "run_times": {"relaxation_and_ground_state": ["The learned potential PET-MAD, first guess at the structure, which DFT may not use (20 atoms): 15 s on 4 vCPUs (AMD EPYC).", "r²SCAN+rVV10 single point, 2 runs (20 atoms): 12 s (90 k-points) and 14 s (24 k-points, spin-polarised) on 16 vCPUs (AMD EPYC).", "r²SCAN+rVV10 relaxation, 2 runs (20 atoms): 16 s (48 k-points, 4 steps) and 48 s (24 k-points, 18 steps) on 16 vCPUs (AMD EPYC).", "r²SCAN+rVV10 single point with band energies, 4 runs (20 atoms, 48 k-points): from 9 s (bands at 15 k-points) to 26 s (bands at 89 k-points) on 16 vCPUs (AMD EPYC), summing to 60 s.", "Together these used 41 vCPU-minutes."]}}